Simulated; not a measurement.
{"formula": "C16H12CuN8", "space_group": "C2/c", "property": "refractive index and optical absorption", "method": {"name": "r²SCAN+rVV10 by independent particles, moved to HSE06's gap, without excitons, local fields, phonons or spin–orbit coupling", "program": "dft", "known_error": "We have no test on magnets, and in our tests on 54 other crystals with direct gaps over 1.2 eV, it missed the refractive index measured below the gap by 3% on average."}, "notes": ["The onsets share the error of HSE06's gap. In our tests on 44 magnetic insulators of 3d metals, HSE06 missed the measured gap, mostly an edge of absorption, by 0.7 eV on average, and was usually too wide.", "Coordinates of k are in the reciprocal axes of the conventional cell.", "The remaining notes are on the crystal's structure and ground state.", "Without a U, the gap in r²SCAN+rVV10 of a compound with moments on an open d shell can be several times too narrow.", "r²SCAN+rVV10 can choose the wrong magnetic order, or give one to a crystal that really has none."], "caution": "Some of these results are doubtful; see the notes after them.", "values": {"refractive_index_at_long_wavelengths": 1.7, "electronic_permittivity": 2.9, "refractive_index_at_589_nm": 1.73, "refractive_index_at_589_nm_by_polarisation": {"at 24° from c": 1.65, "along b": 1.67, "at 15° from a": 1.87}, "birefringence_at_long_wavelengths": 0.198, "birefringence_at_589_nm": 0.213, "abbe_number": 37, "onset_of_direct_absorption_at_1_per_μm_eV": 4.42, "onset_above_band_gap_eV": 0.49, "onset_of_direct_absorption_at_10_per_μm_eV": 4.52, "direct_absorption_at_589_nm_per_μm": 0, "efficiency_of_an_ideal_solar_cell_0.5_μm_thick_by_direct_absorption_percent": 0.0}, "structure": {"cell": {"a": 18.073, "b": 8.96, "c": 12.754, "beta": 129.33}, "sites": [["Cu", "4c", 0.25, 0.25, 0], ["C", "8f", 0.047, 0.1305, 0.261], ["C", "8f", 0.0549, 0.1935, 0.9355], ["C", "8f", 0.1054, 0.2694, 0.329], ["C", "8f", 0.1074, 0.1876, 0.6813], ["C", "8f", 0.107, 0.3428, 0.4269], ["C", "8f", 0.1583, 0.3329, 0.2953], ["C", "8f", 0.1553, 0.4761, 0.4805], ["C", "8f", 0.2047, 0.4676, 0.3527], ["N", "8f", 0.0191, 0.1963, 0.5716], ["N", "8f", 0.1283, 0.1902, 0.9575], ["N", "8f", 0.1894, 0.1814, 0.7726], ["N", "8f", 0.2013, 0.4599, 0.9415], ["H", "8f", 0.0331, 0.1163, 0.1647], ["H", "8f", 0.0684, 0.2992, 0.4592], ["H", "8f", 0.0896, 0.0338, 0.3232], ["H", "8f", 0.1631, 0.2799, 0.2234], ["H", "8f", 0.1573, 0.4637, 0.0559], ["H", "8f", 0.2445, 0.4788, 0.826]], "relaxed_in": "r²SCAN+rVV10", "starting_structure": "a measured one from the Crystallography Open Database"}, "ground_state": {"method": "r²SCAN+rVV10", "program": "dft", "energy_above_hull_meV_per_atom": 270, "magnetic_order": "ferromagnetic", "kind_of_order_is_decided_in_this_method": false}, "notes_on_the_results": {"notes": ["Every transition is moved up by 2.13 eV, which makes the least direct gap 3.94 eV, as in HSE06. That is also its band gap.", "The transition across r²SCAN+rVV10's least direct gap, at the zone-boundary point k = (1, 0, 0), is forbidden or nearly so: its Kane energy 2|p|²/m is under 0.01 eV. The first transition at that point whose mean Kane energy is 1 eV or more lies 2.90 eV higher.", "Direct absorption that is under 1 per μm, but can still matter in a thick piece, begins at the least direct gap of 3.94 eV.", "Some polarisation reaches 1 per μm at 4.01 eV, but from 4.05 to 4.40 eV none does, and only at 5.72 eV do they all. The first polarisation lies at 20° from a and the last at 9° from a, 11° apart. In between, the strongest absorption falls back to 0.00 per μm, at 4.21 eV.", "Up to 11 eV, the mean ε₂, smoothed by 0.1 eV, has peaks of 0.47 at 4.5 eV, 1.1 at 6.1 eV, 5.2 at 8.1 eV and 2.3 at 8.9 eV.", "The shift exceeds the gap that it corrects, so the strength of the absorption near the edge is uncertain. Where that absorption is strong, the index is uncertain too, even at long wavelengths. In a magnet one shift for all transitions is crude, and those within an ion's own shell, which colour many such crystals, are missing. Local fields would lower the index and the absorption most for light polarised perpendicular to its chains.", "A weaker band lies below the main absorption, and the onset at 1 per μm may be either's.", "The remaining notes are on the crystal's structure and ground state.", "The magnetic order is undecided, since the lowest states are too close to rank with confidence. The spins lie 7.0 Å or more apart and hardly couple, so they would be paramagnetic at all but the lowest temperatures."]}, "run_times": {"this_property": ["HSE06 single point with band energies (74 atoms, 16 k-points, bands at 3 k-points, spin-polarised): 77 s on 32 vCPUs (AMD EPYC).", "r²SCAN+rVV10 single point with independent-particle optics (74 atoms, 48 k-points, 12-point k-mesh for the optics, 323 bands, k·p interpolation between the k-points, spin-polarised): 2.1 min on 16 vCPUs (AMD EPYC).", "r²SCAN+rVV10 single point with independent-particle optics (74 atoms, 48 k-points, 1 k-point for the optics, 97 empty bands, spin-polarised): 2.2 min on 16 vCPUs (AMD EPYC).", "Together these used 1.9 vCPU-hours."]}}